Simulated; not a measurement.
{"formula": "Sc3Co7Zn2", "space_group": "R-3m", "property": "magnetocrystalline anisotropy and orbital moments", "method": {"name": "r²SCAN with spin–orbit coupling, in the projected form, by second variation, summed by tetrahedra, without the spins' canting", "program": "dft", "known_error": "On 20 ferromagnetic metals in our tests, given their measured structures and orders, it had the measured easy direction for 16 and the anisotropy constant within a factor of two for 10, but another order can reverse its sign. r²SCAN has no unique form for spins that can tilt. On 60 random magnets with small cells, in the DFT code but with smearing, older PAW data and coarser k-meshes, the spin–orbit part in its multicollinear form, which we trust less, differed from the projected form's by a median of 21%, and had the other sign for 6."}, "notes": ["The anisotropy field is 2K/M, the magnetic hardness is √(K/μ₀M²), and the bound on the energy product is for a coercivity as large as that field.", "The anisotropy is for 0 K, and includes the dipolar energy. We haven't tested the orbital moments against measurements.", "An element's sites are numbered as they come in the structure.", "The remaining notes are on the crystal's structure and ground state.", "r²SCAN puts the magnetic metals Cr, Fe and Co too low in energy beside many of their compounds, so one that has been made can seem unstable, most of all where that element is among its competing phases.", "r²SCAN can give a metal moments that are too large, or that the real one lacks, and can choose the wrong order."], "caution": "The crystal's structure or ground state is in some doubt; see the notes after the results.", "values": {"anisotropy_constant_MJ_per_m3": 0.79, "anisotropy_energy_meV_per_magnetic_atom": 0.12, "easy_axis": "c", "direction_is_clear_of_the_k_point_error": true, "anisotropy_field_T": 3.1, "magnetic_hardness_parameter": 1.56, "bound_on_the_energy_product_kJ_per_m3": 82, "spin_magnetisation_T": 0.64, "orbital_moments_μB": {"spins along c": {"Sc1": -0.013, "Sc2": -0.011, "Co1": 0.103, "Co2": 0.082}, "spins along a": {"Sc1": -0.015, "Sc2": -0.013, "Co1": 0.085, "Co2": 0.075}}}, "structure": {"cell": {"a": 4.868, "c": 24.188}, "sites": [["Sc", "3a", 0, 0, 0], ["Sc", "6c", 0, 0, 0.1408], ["Co", "3b", 0, 0, 0.5], ["Co", "18h", 0.1659, 0.8341, 0.2484], ["Zn", "6c", 0, 0, 0.3333]], "relaxed_in": "r²SCAN", "starting_structure": "a calculated one from the Alexandria database"}, "ground_state": {"method": "r²SCAN", "program": "dft", "energy_above_hull_meV_per_atom": 19, "magnetic_order": "ferromagnetic", "kind_of_order_is_decided_in_this_method": false}, "notes_on_the_results": {"notes": ["Spin–orbit coupling is added to the collinear state by second variation. In r²SCAN the spin moments within atomic spheres are Sc1 −0.27, Sc2 −0.35, Co1 1.68, Co2 1.70, Zn −0.05 μB. The magnetic atoms are taken to be those of Co1 and Co2.", "The easy axis is c. Spins at right angles to it, along a, cost 0.117 meV per magnetic atom more, so K = 0.79 MJ/m³, to within about 0.02 from the k-points and how they are summed.", "In meV per magnetic atom, the energy along a less that along c is made of +0.122 from spin–orbit coupling in second variation with smearing, +0.005 from removing the smearing and −0.010 from the dipolar fields between the atoms (without a sample's shape). Half the change in each element's spin–orbit energy is Sc +0.003, Co +0.124, Zn −0.008. That splits what two elements cause together equally between them, and would add up to the first part if second order were exact.", "Orbital moments are means over a site's atoms, projected on orthogonalised (Löwdin) atomic orbitals, in second variation, and positive where parallel to the atom's spin.", "The dipolar part is summed over the spin density of the run without spin–orbit coupling. It leaves out each atom's field on itself, taking an atom to be all the points that lie nearest to it. With touching spheres as the atoms, it would be −0.009 meV per magnetic atom, in place of −0.010.", "In its projected form, r²SCAN sees the spin density only along the direction that is being tested, so a tilt of the spins away from that direction has no exchange field. Symmetry lets the spins cant when they lie along some of these directions. The projected form leaves out the energy of that canting, which can exceed the whole anisotropy, and reverse its sign.", "The finest k-mesh has 2,048 points. The directions' energies are summed on it by tetrahedra, which have no smearing but converge more slowly with the k-mesh. The density, the spin and orbital moments and the elements' shares have a Gaussian smearing of 0.1 eV. The PAW data and the cutoff, of 561 eV, are the defaults of the DFT code.", "The remaining notes are on the crystal's structure and ground state.", "The magnetic order is undecided, since the lowest states are too close to rank with confidence."]}, "run_times": {"this_property": ["r²SCAN single point (12 atoms, 256 k-points, spin-polarised): 38 s on 4 vCPUs (Intel Xeon).", "NumPy and SciPy, dipolar sum over the spin density: 9 s on 4 vCPUs (Intel Xeon).", "r²SCAN single point with force-theorem magnetic anisotropy, continued from the converged state (12 atoms, 256 k-points, 2,048-point k-mesh for the non-self-consistent bands, spin-polarised): 5.3 min on 4 vCPUs (Intel Xeon).", "Together these used 24 vCPU-minutes."]}}